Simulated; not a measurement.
{"formula": "TlTaOBr2Cl2", "space_group": "C2", "property": "effective masses", "method": {"name": "r²SCAN+rVV10 without spin–orbit coupling or phonons, as the bare bands' conductivity masses, averaged over each edge's carriers at 300 K", "program": "The DFT code and BoltzTraP2 26.3.1", "known_error": "In our tests against HSE06 with spin–orbit coupling, r²SCAN's mean masses were 8% off for the electrons of 12 semiconductors and 13% off for the holes of nine, which were mostly too light."}, "notes": ["The layers lie in the bc plane.", "A carrier's mass is the harmonic mean over directions.", "The distance to the next band is the least at one k-point, among the states within 0.1 eV of the edge.", "Spin–orbit coupling on its heavy atoms can change the masses markedly.", "Values are capped at 50 mₑ. A heavier mass is only rough, and the interpolation's noise can make it far too light.", "Coordinates of k are in the reciprocal axes of the conventional cell.", "The remaining notes are on the crystal's structure and ground state.", "The gap of a halide in r²SCAN+rVV10 is typically 25 to 35% too narrow, by our tests."], "structure": {"cell": {"a": 12.579, "b": 3.881, "c": 7.606, "beta": 107.85}, "sites": [["Tl", "2a", 0, 0, 0], ["Ta", "2b", 0, 0.4719, 0.5], ["O", "2b", 0, 0.9982, 0.5], ["Br", "4c", 0.1542, 0.5055, 0.8091], ["Cl", "4c", 0.136, 0.5064, 0.3412]], "relaxed_in": "r²SCAN+rVV10", "starting_structure": "a calculated one from the Open Quantum Materials Database"}, "values": {"electron_mass_mₑ": 0.92, "electron_masses_by_direction_mₑ": {"along c": 0.43, "along b": 1.1, "normal to the bc plane": "over 50"}, "electron_mass_within_layers_mₑ": 0.61, "electron_density_of_states_mass_mₑ": 2.8, "effective_density_of_conduction_states_at_300_K_per_cm3": 1.2e+20, "conduction_bottom_at": "zone-boundary point k = (0.5, 0.5, 0)", "distance_to_the_next_conduction_band_eV": 2.22, "hole_mass_mₑ": 1.0, "hole_masses_by_direction_mₑ": {"at 4° from c": 0.42, "along b": 3.7, "at 4° from the normal to the bc plane": 4.0}, "hole_mass_within_layers_mₑ": 0.75, "hole_density_of_states_mass_mₑ": 1.4, "effective_density_of_valence_states_at_300_K_per_cm3": 4.4e+19, "valence_top_at": "zone-boundary point k = (0, 0, 0.5)", "distance_to_the_next_valence_band_eV": 0.24}, "ground_state": {"method": "r²SCAN+rVV10", "program": "dft", "energy_above_hull_meV_per_atom": 0, "magnetic_order": "none"}, "notes_on_the_results": {"notes": ["Electrons, whose edge lies at the zone-boundary point k = (0.5, 0.5, 0): 0.43 mₑ along c, 1.09 along b and 230 normal to the bc plane, with a harmonic mean of 0.92. Within the layers the mass runs from 0.43 mₑ along c to 1.09 along b, with a harmonic mean of 0.61. Their density-of-states mass, with all bands and valleys, is 2.80 mₑ. At the edge's own wavevector, the next band lies 2.31 eV higher. Among the states within 0.1 eV of the edge, that vertical distance falls to about 2.22 eV."]}, "run_times": {"this_property": ["r²SCAN+rVV10 single point with band energies, 2 runs (7 atoms, 60 k-points): 6 s (bands at 1 k-point) and 18 s (bands at 86 k-points) on 4 vCPUs (AMD EPYC).", "r²SCAN+rVV10 single point with band energies, 4 runs (7 atoms, 60 k-points): from 7 s (bands at 259 k-points) to 15 s (bands at 302 k-points) on 16 vCPUs, summing to 46 s.", "BoltzTraP2, band interpolation and Boltzmann transport (7 atoms, 4 bands, 607 irreducible k-points): 6 s on 4 vCPUs (AMD EPYC).", "Together these used 14 vCPU-minutes."]}}